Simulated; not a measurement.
{"formula": "KBiCrCl6", "space_group": "C2/c", "property": "Bader charges", "method": {"name": "r²SCAN+U+rVV10 (U = 1 eV on Cr), with Bader's analysis of the density", "program": "our DFT code", "known_error": "In our tests on over 100 crystals, our DFT code's and VASP's mean charges of an element differed by 0.01 e in the median, and by about 0.3 e at most, in perchlorates, where our DFT code's match a calculation with all the electrons."}, "notes": ["A Bader charge is not an oxidation state: in a salt it's usually smaller, and in an alloy it also counts how the atoms share the space.", "Our own script averages the atoms' charges, and gives any maximum of the density on a bond between two like atoms of a non-metal or metalloid to those atoms.", "The values leave out spin–orbit coupling.", "The remaining notes are on the crystal's structure and ground state.", "In our tests on five chlorides and bromides, the gap in r²SCAN with a U was up to 1.5 eV too narrow.", "With spin–orbit coupling a gap in r²SCAN+U+rVV10 is usually too narrow, so it needn't be nearer the real one than the gap without.", "r²SCAN+U+rVV10 can choose the wrong magnetic order, or give one to a crystal that really has none.", "With a U, an order of the d orbitals can distort a crystal far more than it really does."], "caution": "The crystal's structure or ground state is in some doubt; see the notes after the results.", "values": {"mean_charges_e": {"K": 0.87, "Bi": 1.76, "Cr": 1.4, "Cl": -0.67}, "mean_basin_volumes_Å3": {"K": 21.7, "Bi": 20.6, "Cr": 11.7, "Cl": 34.1}}, "structure": {"cell": {"a": 6.935, "b": 11.648, "c": 13.089, "beta": 92.31}, "sites": [["K", "4a", 0, 0, 0], ["Bi", "4e", 0, 0.3344, 0.25], ["Cr", "4e", 0, 0.671, 0.25], ["Cl", "8f", 0.1272, 0.4751, 0.8643], ["Cl", "8f", 0.1662, 0.184, 0.8549], ["Cl", "8f", 0.1829, 0.1874, 0.3713]], "relaxed_in": "r²SCAN+U+rVV10 (U = 1 eV on Cr)", "starting_structure": "a calculated one from the Alexandria database"}, "ground_state": {"method": "r²SCAN+U+rVV10", "program": "our DFT code", "energy_above_hull_meV_per_atom": 46, "magnetic_order": "ferromagnetic", "kind_of_order_is_decided_in_this_method": false}, "notes_on_the_results": {"notes": ["The basins leave out 2% of the cell, where the density is under 0.001 electrons per bohr³.", "The remaining notes are on the crystal's structure and ground state.", "The crystal's relaxation began in space group P-31c with 18 atoms in the primitive cell, and didn't keep that symmetry.", "The magnetic order is undecided, since the lowest states are too close to rank with confidence.", "The gap depends on the order: in r²SCAN+U+rVV10 and on the same k-points, another state, with opposed spins and no net moment, has a gap that is 0.09 eV wider."]}, "run_times": {"this_property": ["Our DFT code, r²SCAN+U+rVV10 single point with Bader charges (18 atoms, 108 k-points, spin-polarised): 58 s on 16 vCPUs (Intel Xeon)."]}}